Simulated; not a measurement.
{"formula": "Sr2PtAuGa4", "space_group": "Amm2", "property": "optical response and colour of a metal", "method": {"name": "r²SCAN", "program": "dft", "known_error": "In our tests on 21 metals, its reflectance near 633 nm missed the measured one by 4 percentage points in the median, but by 19 to 28 in copper, TiN and AuAl₂, and in an earlier test by 38 in VN."}, "notes": ["The spectrum is that of independent particles, without local fields or spin–orbit coupling. The free electrons' damping isn't calculated, but taken as 0.1 eV. The transitions between bands are smeared by 0.1 eV, and their lifetimes, which would smooth peaks and dips, are left out.", "A reflectance is a flat surface's at normal incidence, and the colour is that of its mirror reflection in daylight. They and ε are means over polarisations. The film is free-standing and has that mean ε, and the sunlight is AM1.5G. The sphere is far smaller than the wavelength, and a value for a range is a mean over photon energy.", "The lowest plasmon is taken as the first energy at which ε₁ rises through zero with an ε₂ under 2, or under 5 if that zero is sharp. The strongest peak of energy loss can lie far higher. Over 8 eV ε₁ often grazes zero, so the plasmon can be many eV wide, and another zero could have counted. Its energy hasn't been tested against measurement."], "values": {"unscreened_plasma_energy_of_free_electrons_eV": 4.5, "least_unscreened_plasma_energy_over_polarisations_eV": 3.67, "polarisation_of_plasmon_and_onset": "along b", "lowest_plasmon_eV": 12.45, "interband_onset_eV": null, "reflectance_percent": {"450 nm": 46, "550 nm": 49, "633 nm": 58, "650 nm": 59}, "permittivity_at_633_nm": {"ε1": -6.0, "ε2": 14}, "interband_ε2": {"0.5 eV": 49, "0.75 eV": 45, "1 eV": 28, "1.25 eV": 22, "1.5 eV": 24, "2 eV": 13, "3 eV": 12, "5 eV": 5.2}, "plasmonic_quality_−ε1/ε2_at_633_nm": 0.44, "colour_CIELAB": {"L*": 76, "a*": 5, "b*": 5, "C*": 7}, "sunlight_absorbed_by_an_opaque_piece_percent": 40, "daylight_through_a_10_nm_film_percent": 35, "width_of_hyperbolic_range_eV": 0.0, "absorption_of_a_small_sphere_in_water_um2_per_um3": {"400 to 700 nm": 21, "700 to 1350 nm": 5.8}, "mean_interband_ε2_from_800_to_2500_nm": 33}, "structure": {"cell": {"a": 7.247, "b": 4.263, "c": 11.407}, "sites": [["Sr", "2a", 0, 0, 0], ["Sr", "2b", 0.5, 0, 0.1163], ["Pt", "2a", 0, 0, 0.2753], ["Au", "2b", 0.5, 0, 0.838], ["Ga", "4c", 0.1856, 0, 0.7192], ["Ga", "4c", 0.3021, 0, 0.3961]], "relaxed_in": "r²SCAN", "starting_structure": "a calculated one from the Open Quantum Materials Database"}, "ground_state": {"method": "r²SCAN", "program": "dft", "energy_above_hull_meV_per_atom": 57, "magnetic_order": "none"}, "notes_on_the_results": {"notes": ["The free electrons' plasma energy is 4.50 eV (4.4 along a, 5.3 along b and 3.7 along c). The plasmon is given for light polarised along b, where the crystal conducts best. That polarisation's ε₁ first rises through zero at 2.47 eV, but with an ε₂ of 11 that is too damped to count as a plasmon. The lowest zero that is sharp, or has little loss, is the plasmon at 12.45 eV.", "For light polarised along b, the ε₂ of the transitions between bands is already over 1 at 0.3 eV, the lowest energy that is looked at, so no onset is given. A clear window, in which it stays under 1 just above the plasmon, is looked for only where the plasmon lies under 5 eV.", "At 633 nm, depending on the polarisation, it reflects 59% along a, 57% along b and 59% along c, a contrast of 2 points.", "The absorption of a small sphere of it in water has no strong, clear peak between 0.5 and 5 eV, but rises to 91 μm² per μm³ by 5 eV. The sphere's plasmon needs ε₁ near −3.5 and a small ε₂.", "From 4.49 eV to 7.71 eV, ε₁ is negative for one polarisation and positive for another, and that is the widest of several such stretches. But to count as hyperbolic it has to be larger in size than ε₂ in both, and no such range is 0.05 eV wide. Within that stretch it comes nearest at 4.72 eV, where ε is −4.7 + 5.6i along a, −3.2 + 7.4i along b and 0.92 + 4.7i along c."]}, "run_times": {"this_property": ["r²SCAN single point with independent-particle optics (8 atoms, 320 k-points, 80-point k-mesh for the optics, 122 bands, k·p interpolation between the k-points): 96 s on 4 vCPUs (AMD EPYC)."]}}